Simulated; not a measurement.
{"formula": "Hf2ON2", "space_group": "P1", "property": "orbital make-up of the electronic states", "method": {"name": "r²SCAN, with Löwdin's projections of the states", "program": "our DFT code", "known_error": "In our tests on 61 crystals, our DFT code and VASP agreed within 0.05 eV on a centre and 1 point on a share nine times in ten, but another choice of orbitals often changes a share by 10 to 60% of itself, and typically moves a centre by 0.1 eV, or by 0.3 for an early metal's d and 0.7 for a metal's p."}, "notes": ["Our DFT code projects the states on free atoms' orbitals, made orthogonal by Löwdin's method, and our own script averages over energy, so counts and shares are approximate.", "A shell's centre is the mean energy of the middle 80% of its filled states, over all its element's atoms, and its marks are the means around their 10% and 90% points. Its count includes its share of the bonds, so a formally empty shell has one too.", "What a shell has below the lowest energy that is counted, as in the 2s bands of N, O and F, is left out, so its count can be short.", "Energies are from the valence-band top, and states are counted down to −12 eV. A shell may have gaps between its marks, so its centre is a mean and needn't be a level. Weight in a distant band can pull a mark far out, and the centre too.", "The shares of the highest filled and the lowest empty state are means over any states that are degenerate with them. Those within 0.3 eV can differ, since a flatter band nearby can outweigh that state.", "The rest of the states lies in shells that aren't named, such as most elements' outer s, or in no orbital, as between the atoms. Most metals' empty p shells aren't projected on, so their neighbours' counts and shares take in part of that weight.", "These states are calculated without spin–orbit coupling, which would split Hf 5d.", "The remaining notes are on the crystal's structure and ground state.", "The gap in r²SCAN is typically 20 to 30% too narrow, by our tests."], "caution": "The crystal's structure or ground state is in some doubt; see the notes after the results.", "structure": {"cell": {"a": 8.682, "b": 8.699, "c": 8.715, "alpha": 109.53, "beta": 109.33, "gamma": 109.4}, "sites": [["Hf", "1a", 0, 0, 0], ["Hf", "1a", -0.0002, 0.5111, 0.5013], ["Hf", "1a", 0.0284, 0.7942, 0.2468], ["Hf", "1a", 0.2052, 0.2607, 0.4673], ["Hf", "1a", 0.2461, 0.4825, 0.2152], ["Hf", "1a", 0.2499, 0.9812, 0.7136], ["Hf", "1a", 0.2858, 0.76, 0.0416], ["Hf", "1a", 0.4604, 0.7224, 0.7481], ["Hf", "1a", 0.4809, 0.0028, 0.4947], ["Hf", "1a", 0.4975, 0.5075, 0.9864], ["Hf", "1a", 0.531, 0.2892, 0.2517], ["Hf", "1a", 0.7047, 0.2574, 0.9649], ["Hf", "1a", 0.7442, 0.038, 0.2831], ["Hf", "1a", 0.7493, 0.5411, 0.7844], ["Hf", "1a", 0.7924, 0.7573, 0.5341], ["Hf", "1a", 0.9746, 0.2288, 0.7531], ["O", "1a", 0.2227, 0.7429, 0.7688], ["O", "1a", 0.268, 0.2372, 0.2302], ["O", "1a", 0.5278, 0.5605, 0.2809], ["O", "1a", 0.7193, 0.9547, 0.4807], ["O", "1a", 0.7272, 0.7833, 0.7663], ["O", "1a", 0.7429, 0.2796, 0.7303], ["O", "1a", 0.7745, 0.271, 0.2263], ["O", "1a", 0.9627, 0.2515, 0.0191], ["N", "1a", 0.0025, 0.2791, 0.5441], ["N", "1a", 0.0335, 0.7725, 0.9813], ["N", "1a", 0.037, 0.0208, 0.7711], ["N", "1a", 0.2239, 0.4723, 0.9564], ["N", "1a", 0.2329, 0.5185, 0.4636], ["N", "1a", 0.261, 0.7389, 0.2733], ["N", "1a", 0.2726, 0.0588, 0.5146], ["N", "1a", 0.454, 0.2368, 0.974], ["N", "1a", 0.4671, 0.4638, 0.7256], ["N", "1a", 0.4903, 0.0495, 0.2664], ["N", "1a", 0.5128, 0.9741, 0.738], ["N", "1a", 0.5411, 0.7812, 0.0308], ["N", "1a", 0.7557, 0.496, 0.5317], ["N", "1a", 0.7708, 0.5379, 0.0422], ["N", "1a", 0.9521, 0.0007, 0.2223], ["N", "1a", 0.9842, 0.7344, 0.4539]], "relaxed_in": "r²SCAN", "starting_structure": "a calculated one from the Materials Project"}, "values": {"filled_shells": {"Hf 5d": {"electrons_per_atom": 1.9, "centre_eV": -3.52, "lower_mark_eV": -5.5, "upper_mark_eV": -1.4}, "O 2p": {"electrons_per_atom": 4.9, "centre_eV": -4.44, "lower_mark_eV": -5.8, "upper_mark_eV": -2.1}, "N 2p": {"electrons_per_atom": 4.2, "centre_eV": -2.34, "lower_mark_eV": -4.4, "upper_mark_eV": -0.7}}, "shares_within_0.3_eV_of_the_valence_band_top_percent": {"N 2p": 83, "Hf 5d": 9, "O 2p": 4, "the rest": 4}, "shares_within_0.3_eV_of_the_conduction_band_bottom_percent": {"Hf 5d": 89, "N 2p": 6, "O 2p": 2, "the rest": 3}, "shares_of_the_highest_filled_state_percent": {"N 2p": 91, "Hf 5d": 4, "O 2p": 1, "the rest": 4}, "shares_of_the_lowest_empty_state_percent": {"Hf 5d": 91, "N 2p": 6, "O 2p": 1, "the rest": 2}}, "ground_state": {"method": "r²SCAN", "program": "our DFT code", "energy_above_hull_meV_per_atom": 11, "magnetic_order": "none"}, "notes_on_the_results": {"notes": ["The remaining notes are on the crystal's structure and ground state.", "The crystal lies 11 meV per atom above another structure of this formula, one from the Materials Project in space group P1 too but with its atoms arranged differently."]}, "run_times": {"this_property": ["Our DFT code, r²SCAN single point with density of states (40 atoms, 4×4×4 k-mesh, 8×8×8 k-mesh for the density of states): 29 min on 16 vCPUs (Intel Xeon)."]}}